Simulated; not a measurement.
{"formula": "YMg3Ag2", "space_group": "P6/mmm", "property": "orbital make-up of the electronic states", "method": {"name": "r²SCAN, with Löwdin's projections of the states", "program": "our DFT code", "known_error": "In our tests on 61 crystals, our DFT code and VASP agreed within 0.05 eV on a centre and 1 point on a share nine times in ten, but another choice of orbitals often changes a share by 10 to 60% of itself, and typically moves a centre by 0.1 eV, or by 0.3 for an early metal's d and 0.7 for a metal's p."}, "notes": ["Our DFT code projects the states on free atoms' orbitals, made orthogonal by Löwdin's method, and our own script averages over energy, so counts and shares are approximate.", "A shell's centre is the mean energy of the middle 80% of its filled states, over all its element's atoms, and its marks are the means around their 10% and 90% points. Its count includes its share of the bonds, so a formally empty shell has one too.", "Energies are from the Fermi level, and states are counted down to −12 eV, or −17 for Y 4d. A shell may have gaps between its marks, so its centre is a mean and needn't be a level. Weight in a distant band can pull a mark far out, and the centre too.", "Densities of states are of both spins, and are converged to about 5%, except beside narrow peaks and in dips. Those at the Fermi level are averaged over about 0.1 eV, so beside a steep edge they take in its tail.", "The d shell of Y is wide enough to take in part of the neighbours' states, so its weight in the filled states and at the Fermi level can be too high."], "caution": "Some of these results are doubtful; see the notes after them.", "structure": {"cell": {"a": 5.706, "c": 4.602}, "sites": [["Y", "1a", 0, 0, 0], ["Mg", "3g", 0.5, 0, 0.5], ["Ag", "2c", "1/3", "2/3", 0]], "relaxed_in": "r²SCAN", "starting_structure": "a calculated one from the Alexandria database"}, "values": {"filled_shells": {"Y 4d": {"electrons_per_atom": 2.3, "centre_eV": -1.45, "lower_mark_eV": -4.8, "upper_mark_eV": -0.2}, "Ag 4d": {"electrons_per_atom": 9.8, "centre_eV": -5.29, "lower_mark_eV": -5.7, "upper_mark_eV": -4.6}}, "states_at_the_fermi_level_per_eV_per_atom": 0.56, "mean_states_per_eV_per_atom_in_ranges_from_the_fermi_level": {"−1.5 to 0 eV": 0.46, "−0.3 to 0 eV": 0.58, "0 to 0.3 eV": 0.48, "0 to 1.5 eV": 0.42}, "shares_at_the_fermi_level_percent": {"Y 4d": 48, "Ag 4d": 2, "the rest": 50}, "states_at_the_fermi_level_per_eV_per_atom_of_its_element": {"Y 4d": 1.59, "Ag 4d": 0.038}}, "ground_state": {"method": "r²SCAN", "program": "our DFT code", "energy_above_hull_meV_per_atom": 45, "magnetic_order": "none"}, "notes_on_the_results": {"notes": ["Within 1.5 eV of the Fermi level the density of states, per eV and atom and averaged over about 0.1 eV, is highest (0.61) at −0.30 eV. Within 1.5 eV of the Fermi level it is lowest (0.31) at +1.05 eV.", "The rest of the states lies in shells that aren't named, such as most elements' outer s, or in no orbital, as between the atoms. At the Fermi level it is so large that the named shells are a poor description. Most metals' empty p shells aren't projected on, so their neighbours' counts and shares take in part of that weight."]}, "run_times": {"this_property": ["Our DFT code, r²SCAN single point with density of states (6 atoms, 392 k-points, 2,366-point k-mesh for the density of states): 22 s on 4 vCPUs (AMD EPYC)."]}}